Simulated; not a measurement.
{"formula": "KH2PO4", "space_group": "P2/c", "property": "orbital make-up of the electronic states", "method": {"name": "r²SCAN, with Löwdin's projections of the states", "program": "our DFT code", "known_error": "In our tests on 61 crystals, our DFT code and VASP agreed within 0.05 eV on a centre and 1 point on a share nine times in ten, but another choice of orbitals often changes a share by 10 to 60% of itself, and typically moves a centre by 0.1 eV, or by 0.3 for an early metal's d and 0.7 for a metal's p."}, "notes": ["Our DFT code projects the states on free atoms' orbitals, made orthogonal by Löwdin's method, and our own script averages over energy, so counts and shares are approximate.", "A shell's centre is the mean energy of the middle 80% of its filled states, over all its element's atoms, and its marks are the means around their 10% and 90% points. Its count includes its share of the bonds, so a formally empty shell has one too.", "What a shell has below the lowest energy that is counted, as in the 2s bands of N, O and F, is left out, so its count can be short.", "Energies are from the valence-band top, and states are counted down to −12 eV, or −17 for K 3p. A shell may have gaps between its marks, so its centre is a mean and needn't be a level. Weight in a distant band can pull a mark far out, and the centre too.", "The shares of the highest filled and the lowest empty state are means over any states that are degenerate with them. Those within 0.3 eV can differ, since a flatter band nearby can outweigh that state.", "The remaining notes are on the crystal's structure and ground state.", "The gap in r²SCAN is typically 20 to 30% too narrow, by our tests."], "caution": "Some of these results are doubtful; see the notes after them.", "structure": {"cell": {"a": 7.454, "b": 7.281, "c": 10.702, "beta": 135.76}, "sites": [["K", "2e", 0, 0.0143, 0.25], ["K", "2f", 0.5, 0.3282, 0.25], ["H", "4g", 0.1564, 0.295, 0.6011], ["H", "4g", 0.2874, 0.3571, 0.4474], ["P", "2e", 0, 0.5516, 0.25], ["P", "2f", 0.5, 0.8811, 0.25], ["O", "4g", 0.0419, 0.3425, 0.8895], ["O", "4g", 0.2375, 0.4171, 0.3436], ["O", "4g", 0.2768, 0.2577, 0.5918], ["O", "4g", 0.4099, 0.015, 0.8164]], "relaxed_in": "r²SCAN", "starting_structure": "a calculated one from the Materials Project"}, "values": {"filled_shells": {"K 3p": {"electrons_per_atom": 6.0, "centre_eV": -10.89, "lower_mark_eV": -11.0, "upper_mark_eV": -10.7}, "H 1s": {"electrons_per_atom": 0.4, "centre_eV": -7.67, "lower_mark_eV": -9.1, "upper_mark_eV": -4.2}, "P 3p": {"electrons_per_atom": 1.1, "centre_eV": -5.05, "lower_mark_eV": -8.2, "upper_mark_eV": -1.8}, "O 2p": {"electrons_per_atom": 5.0, "centre_eV": -2.85, "lower_mark_eV": -7.3, "upper_mark_eV": -0.4}}, "shares_within_0.3_eV_of_the_valence_band_top_percent": {"O 2p": 96, "P 3p": 1, "the rest": 3}, "shares_within_0.3_eV_of_the_conduction_band_bottom_percent": {"H 1s": 9, "O 2p": 2, "the rest": 89}, "shares_of_the_highest_filled_state_percent": {"O 2p": 96, "P 3p": 1, "the rest": 2}, "shares_of_the_lowest_empty_state_percent": {"H 1s": 8, "O 2p": 1, "the rest": 91}}, "ground_state": {"method": "r²SCAN", "program": "our DFT code", "energy_above_hull_meV_per_atom": 34, "magnetic_order": "none"}, "notes_on_the_results": {"notes": ["The highest energy at which K 3p holds most of the states is −10.65 eV, and the next band begins 1.45 eV above that.", "The rest of the states lies in shells that aren't named, such as most elements' outer s, or in no orbital, as between the atoms. At the conduction-band bottom it is so large that the named shells are a poor description. Most metals' empty p shells aren't projected on, so their neighbours' counts and shares take in part of that weight.", "The remaining notes are on the crystal's structure and ground state.", "The crystal lies 34 meV per atom above another structure of this formula, a measured one (COD 1008175) in space group Fdd2."]}, "run_times": {"this_property": ["Our DFT code, r²SCAN single point with density of states (32 atoms, 4×4×4 k-mesh, 8×8×8 k-mesh for the density of states): 45 s on 16 vCPUs (AMD EPYC)."]}}